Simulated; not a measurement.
{"formula": "Na2Ta4O11", "space_group": "R-3c", "property": "surface energy and band edges", "of": {"face": "(0 1 -1 2)", "terminations": ["Na (out of NaO), with O at 0.41 Å, 2 O at 0.75 Å, Ta at 1.00 Å, O at 1.56 Å, Ta at 1.71 Å, O at 1.86 Å, Ta at 2.41 Å, 2 O at 2.67 Å, O at 3.01 Å, NaO at 3.44 Å and TaO at 4.29 Å beneath it as cut", "O (out of NaO), with TaO at 0.83 Å, NaO at 1.68 Å and O at 2.11 Å beneath it as cut"]}, "method": {"name": "r²SCAN on a slab", "program": "dft"}, "notes": ["The cut shares one plane's atoms unevenly between the two sides, and a face that ends in a whole plane can have very different values.", "The cut breaks 10.1 Na–O (2.45 to 2.72 Å) and 10.1 Ta–O (1.98 to 2.02 Å) bonds per nm², for the two new faces together.", "The slab's two sides differ, so its energy and stress are their means, and any pair of numbers is in the order of the terminations.", "The slab is bare and stoichiometric. A learned potential (PET-OMat) chose its cut.", "The values leave out spin–orbit coupling.", "The remaining notes are on the crystal's structure and ground state.", "In a wide-gap oxide of Ti, V, Nb, Ta, Mo or W, the gap in r²SCAN is typically 0 to 15% below the measured edge of absorption, by our tests.", "With spin–orbit coupling a gap in r²SCAN is usually too narrow, so it needn't be nearer the real one than the gap without."], "caution": "Some of these results are doubtful; see the notes after them.", "structure": {"cell": {"a": 6.212, "c": 36.685}, "sites": [["Na", "12c", 0, 0, 0.1655], ["Ta", "6b", 0, 0, 0], ["Ta", "18e", 0.3633, 0, 0.25], ["O", "12c", 0, 0, 0.0939], ["O", "18e", 0.752, 0, 0.25], ["O", "36f", 0.0319, 0.2775, 0.5307]], "relaxed_in": "r²SCAN", "starting_structure": "a measured one from the Crystallography Open Database", "slab": {"atoms": 102, "thickness_A": 15.5, "surface_cell": {"a": 6.21, "b": 12.74, "gamma": 90.0}}}, "values": {"mean_surface_energy_J_per_m2": null, "ionisation_energy_eV": null, "electron_affinity_eV": null}, "ground_state": {"method": "r²SCAN", "program": "dft", "energy_above_hull_meV_per_atom": 0, "magnetic_order": "none"}, "notes_on_the_results": {"notes": ["As cut, the slab has an electric field inside, from a polar cut or from charge that passes between its sides, and it wasn't relaxed. Another termination of this face needn't have one. Such a field tilts a slab's levels, and makes its energy depend on its thickness. So its figures are unreliable, and none is given as a value.", "The remaining notes are on the crystal's structure and ground state.", "The ground state's band edges weren't searched for again with spin–orbit coupling, so its gap with that may be too wide."], "on_the_method": {"known_error": "None applies, since it gives no value."}}, "run_times": {"this_property": ["The learned potential PET-OMat, first guess at the structure, which DFT may not use (34 atoms): 9 s on 4 vCPUs (Intel Xeon).", "The learned potential PET-OMat, screening and relaxations of candidate slabs, 5 runs: from 2.6 min (at most 128 atoms, 1 face) to 11 min (at most 128 atoms, 7 faces) on 16 vCPUs (AMD EPYC), summing to 31 min.", "r²SCAN relaxation in a fixed cell, 6 runs (cell with vacuum): from 33 s (68 atoms, 6 k-points, 7 steps) to 4.0 min (170 atoms, 6 k-points, 10 steps) on 16 vCPUs, summing to 9.6 min.", "r²SCAN single point, 17 runs: from 16 s (136 atoms, 2 k-points, cell with vacuum) to 4.8 min (170 atoms, 8 k-points, cell with vacuum) on 16 vCPUs, summing to 22 min.", "r²SCAN single point, 4 runs (34 atoms): from 26 s (32 k-points) to 1.8 min (48 k-points) on 4 vCPUs (Intel Xeon), summing to 4.2 min.", "r²SCAN single point with band energies, 3 runs (cell with vacuum): from 80 s (102 atoms, 8 k-points, bands at 17 k-points) to 3.0 min (170 atoms, 8 k-points, bands at 14 k-points) on 16 vCPUs (AMD EPYC), summing to 6.9 min.", "r²SCAN single point with band energies, 2 runs (34 atoms, bands at 1 k-point): 8 s (16 k-points) and 21 s (25 k-points) on 4 vCPUs (Intel Xeon).", "HSE06 single point, 4 runs: from 16 s (34 atoms, 16 k-points) to 2.8 min (68 atoms, 2 k-points, cell with vacuum) on 16 vCPUs, summing to 6.0 min.", "Together these used 21 vCPU-hours.", "These runs were for 5 cuts of its faces together."]}}